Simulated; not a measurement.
{"formula": "AcGaSe2", "space_group": "P2_1/m", "property": "electric field gradients and quadrupole couplings", "method": {"name": "r²SCAN+rVV10", "program": "dft", "known_error": "In our tests on 74 crystals, 83 quadrupole couplings of various elements lay typically 10% from the measured ones, and within 25% four times in five, though small ones can be far off."}, "notes": ["The gradients are for atoms at rest. Vzz is the tensor's principal value of largest size. A coupling is the size of eQVzz/h, for the isotope's tabulated quadrupole moment Q (Stone, IAEA, INDC(NDS)-0833, 2021). A site's number counts its element's sites in the structure's order.", "We haven't compared a gradient at Ac with measurement, so the known error doesn't cover it.", "The values leave out spin–orbit coupling.", "The remaining notes are on the crystal's structure and ground state.", "The gap in r²SCAN+rVV10 is typically 20 to 30% too narrow, by our tests."], "values": {"sites": {"Ga": {"Vzz_1e21_V_per_m2": -13.6, "asymmetry": 0.11, "Vzz_axis": "towards a neighbouring Se", "isotope": "69Ga", "quadrupole_coupling_size_MHz": 56.1, "highest_NQR_line_MHz": 28.1}, "Ac": {"Vzz_1e21_V_per_m2": -4.38, "asymmetry": 0.36}, "Se1": {"Vzz_1e21_V_per_m2": 10.2, "asymmetry": 0.37}, "Se2": {"Vzz_1e21_V_per_m2": -6.59, "asymmetry": 0.07}}}, "structure": {"cell": {"a": 6.065, "b": 4.473, "c": 8.381, "beta": 110.16}, "sites": [["Ga", "2e", 0.2091, 0.25, 0.1852], ["Ac", "2e", 0.3507, 0.25, 0.7053], ["Se", "2e", 0.7752, 0.25, 0.0696], ["Se", "2e", 0.7923, 0.25, 0.5797]], "relaxed_in": "r²SCAN+rVV10", "starting_structure": "a calculated one from the Alexandria database"}, "ground_state": {"method": "r²SCAN+rVV10", "program": "dft", "energy_above_hull_meV_per_atom": 57, "magnetic_order": "none"}, "notes_on_the_results": {"notes": ["By Löwdin's projections, Ga's p orbital along the axis of Vzz holds 0.63 electrons, and the two across it 0.40 each on average. These counts move charge from anions to cations, so they compare only between sites with like neighbours, and to about 0.03 electron. In our tests such counts followed large changes of a gradient, but not always those of about 10%."]}, "run_times": {"this_property": ["r²SCAN+rVV10 single point with electric field gradients (8 atoms, 200 k-points): 49 s on 4 vCPUs (Intel Xeon).", "r²SCAN+rVV10 single point (8 atoms, 200 k-points): 31 s on 4 vCPUs (Intel Xeon).", "Together these used 5.3 vCPU-minutes."]}}